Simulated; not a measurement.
{"material": "amorphous Hf₀.₉Al₀.₁O₁.₁₉N₀.₅₁ on 4H-SiC", "family": "amorphous insulators on GaN and silicon carbide", "design": {"channel": "4H-SiC", "host": "Hf", "guest": "Al", "share": 0.1, "nitrogen": 0.3}, "what": "one periodic stack of amorphous Hf₀.₉Al₀.₁O₁.₁₉N₀.₅₁ and 4H-SiC(0001), with two interfaces", "formula": "Al4Hf33C120H24N22O51Si120", "method": "Quenched from the melt with the learned potential PET-MAD, and partly relaxed in r²SCAN with the channel's inner planes held. The barriers use this stack's line-up, HSE06 edges for the channel, and dielectric-dependent PBE0 edges for the vibrating glass. The channel is two mirrored halves, whose backs are capped with hydrogen and face each other across a gap.", "check_against_measurements": {"summary": "Barriers for holes were compared with 18 photoemission values from three groups, mostly of simple oxides on GaN. A change of insulator within one group's values was 0.63 eV off, against 1.03 eV for predicting no change, but among the metal oxides alone it was hardly better than predicting no change. Barriers for electrons failed the same check (1.6 eV off, no better than no change), and oxynitrides, the interface's own dipole and the other properties are unchecked.", "properties": {"barrier for holes": {"bar": "missed, with an error in a change of 0.63 eV, where 0.5 was allowed and predicting no change gives 1.03", "least_change_taken_as_resolved": "0.65 eV"}}, "failed": {"barrier for electrons": "an error in a change of 1.63 eV, against a bar of 0.50 and 1.60 for predicting no change"}}, "known_limit": "Against 12 measured cases on GaN and SiC, ten of this method's conduction edges were within about 0.8 eV, as often high as low. MgO's was about 3 eV too low, and that of an oxide of Al and Ti 1.5 eV too high. So a change in the barrier for electrons between insulators was no better than predicting none.", "caveats": ["By our own rule, a cell is partly crystallised if its cations' strongest Bragg peak is over half a perfect crystal's. Glassy ones have 0.15 to 0.4 of it, and some lie between.", "The hybrid's gaps of these glasses can miss those of real films by about 2 eV either way. Silica's is 9.9 eV against a measured 8.9 (Afanas'ev and Stesmans, 2000), and MgO's barriers on GaN are 2.3 eV for holes and 0.1 for electrons, against a measured 1.2 and 2.8 (Supardan and colleagues, 2019)."], "against_photoemission": "This very pair wasn't compared. In the check's HfO₂ on 4H-SiC, the insulator's conduction edge over the channel's valence edge is 0.23 eV above one group's measured value, and the barrier for holes is 0.57 eV above one group's measured value. Nitrogen moves the valence edge, and this design may miss by another amount.", "quench_ps": 13.8, "partly_crystallised": false, "strongest_bragg_peak_of_the_cations": 0.453, "barriers_ev": {"electrons": -0.069, "holes": 1.312}, "r2scan_gap_at_one_k_point_ev": 2.088, "largest_force_left_ev_angstrom": 0.076, "structure_from_learned_potential": {"lattice_angstrom": [[9.228, 5.328, 0.0], [-9.228, 5.328, 0.0], [0.0, 0.0, 43.925]], "sites_fractional": [["Si", 0.0001, 0.5033, 0.623], ["Si", 0.1666, 0.8365, 0.6238], ["Si", 0.9996, 0.0009, 0.6235], ["Si", 0.1658, 0.3349, 0.6224], ["Si", 0.3329, 0.6671, 0.6235], ["Si", 0.3323, 0.1716, 0.623], ["Si", 0.5027, 0.5019, 0.6236], ["Si", 0.6638, 0.8346, 0.624], ["Si", 0.4947, 0.0004, 0.6263], ["Si", 0.6605, 0.3298, 0.6223], ["Si", 0.8352, 0.6687, 0.6247], ["Si", 0.8311, 0.1696, 0.625], ["C", 0.1669, 0.6697, 0.6096], ["C", 0.3318, 0.0031, 0.6102], ["C", 0.165, 0.1679, 0.6092], ["C", 0.3337, 0.501, 0.6094], ["C", 0.4982, 0.8355, 0.61], ["C", 0.4977, 0.334, 0.6083], ["C", 0.6688, 0.6703, 0.61], ["C", 0.8322, 0.0021, 0.6103], ["C", 0.6632, 0.1643, 0.61], ["C", 0.8308, 0.4993, 0.6098], ["C", 0.0002, 0.8347, 0.6096], ["C", 0.9985, 0.3349, 0.6096], ["Si", 0.1669, 0.6675, 0.5665], ["Si", 0.3334, 0.0005, 0.5668], ["Si", 0.1664, 0.1668, 0.5662], ["Si", 0.3336, 0.5004, 0.5665], ["Si", 0.4999, 0.8341, 0.5669], ["Si", 0.4995, 0.3332, 0.566], ["Si", 0.6673, 0.6676, 0.5669], ["Si", 0.8328, 0.0003, 0.5669], ["Si", 0.6658, 0.1655, 0.5669], ["Si", 0.8328, 0.4999, 0.5666], ["Si", 0.9998, 0.8334, 0.5666], ["Si", 0.9993, 0.3333, 0.5665], ["C", 0.1667, 0.5, 0.5524], ["C", 0.3333, 0.8333, 0.5524], ["C", 0.1667, 1.0, 0.5524], ["C", 0.3333, 0.3333, 0.5524], ["C", 0.5, 0.6667, 0.5524], ["C", 0.5, 0.1667, 0.5524], ["C", 0.6667, 0.5, 0.5524], ["C", 0.8333, 0.8333, 0.5524], ["C", 0.6667, 1.0, 0.5524], ["C", 0.8333, 0.3333, 0.5524], ["C", 0.0, 0.6667, 0.5524], ["C", 0.0, 0.1667, 0.5524], ["Si", 0.1667, 0.5, 0.5092], ["Si", 0.3333, 0.8333, 0.5092], ["Si", 0.1667, 1.0, 0.5092], ["Si", 0.3333, 0.3333, 0.5092], ["Si", 0.5, 0.6667, 0.5092], ["Si", 0.5, 0.1667, 0.5092], ["Si", 0.6667, 0.5, 0.5092], ["Si", 0.8333, 0.8333, 0.5092], ["Si", 0.6667, 1.0, 0.5092], ["Si", 0.8333, 0.3333, 0.5092], ["Si", 0.0, 0.6667, 0.5092], ["Si", 0.0, 0.1667, 0.5092], ["C", 0.1667, 0.6667, 0.4949], ["C", 0.3333, 0.0, 0.4949], ["C", 0.1667, 0.1667, 0.4949], ["C", 0.3333, 0.5, 0.4949], ["C", 0.5, 0.8333, 0.4949], ["C", 0.5, 0.3333, 0.4949], ["C", 0.6667, 0.6667, 0.4949], ["C", 0.8333, 0.0, 0.4949], ["C", 0.6667, 0.1667, 0.4949], ["C", 0.8333, 0.5, 0.4949], ["C", 0.0, 0.8333, 0.4949], ["C", 0.0, 0.3333, 0.4949], ["Si", 0.1667, 0.6667, 0.4519], ["Si", 0.3333, 0.0, 0.4519], ["Si", 0.1667, 0.1667, 0.4519], ["Si", 0.3333, 0.5, 0.4519], ["Si", 0.5, 0.8333, 0.4519], ["Si", 0.5, 0.3333, 0.4519], ["Si", 0.6667, 0.6667, 0.4519], ["Si", 0.8333, 0.0, 0.4519], ["Si", 0.6667, 0.1667, 0.4519], ["Si", 0.8333, 0.5, 0.4519], ["Si", 0.0, 0.8333, 0.4519], ["Si", 0.0, 0.3333, 0.4519], ["C", 1.0, 0.5, 0.4377], ["C", 0.1667, 0.8333, 0.4377], ["C", 0.0, 0.0, 0.4377], ["C", 0.1667, 0.3333, 0.4377], ["C", 0.3333, 0.6667, 0.4377], ["C", 0.3333, 0.1667, 0.4377], ["C", 0.5, 0.5, 0.4377], ["C", 0.6667, 0.8333, 0.4377], ["C", 0.5, 1.0, 0.4377], ["C", 0.6667, 0.3333, 0.4377], ["C", 0.8333, 0.6667, 0.4377], ["C", 0.8333, 0.1667, 0.4377], ["Si", 1.0, 0.5, 0.3946], ["Si", 0.1667, 0.8333, 0.3946], ["Si", 0.0, 0.0, 0.3946], ["Si", 0.1667, 0.3333, 0.3946], ["Si", 0.3333, 0.6667, 0.3946], ["Si", 0.3333, 0.1667, 0.3946], ["Si", 0.5, 0.5, 0.3946], ["Si", 0.6667, 0.8333, 0.3946], ["Si", 0.5, 1.0, 0.3946], ["Si", 0.6667, 0.3333, 0.3946], ["Si", 0.8333, 0.6667, 0.3946], ["Si", 0.8333, 0.1667, 0.3946], ["C", 0.1667, 0.6667, 0.3802], ["C", 0.3333, 0.0, 0.3802], ["C", 0.1667, 0.1667, 0.3802], ["C", 0.3333, 0.5, 0.3802], ["C", 0.5, 0.8333, 0.3802], ["C", 0.5, 0.3333, 0.3802], ["C", 0.6667, 0.6667, 0.3802], ["C", 0.8333, 0.0, 0.3802], ["C", 0.6667, 0.1667, 0.3802], ["C", 0.8333, 0.5, 0.3802], ["C", 0.0, 0.8333, 0.3802], ["C", 0.0, 0.3333, 0.3802], ["H", 0.1667, 0.6667, 0.3559], ["H", 0.3333, 0.0, 0.3559], ["H", 0.1667, 0.1667, 0.3559], ["H", 0.3333, 0.5, 0.3559], ["H", 0.5, 0.8333, 0.3559], ["H", 0.5, 0.3333, 0.3559], ["H", 0.6667, 0.6667, 0.3559], ["H", 0.8333, 0.0, 0.3559], ["H", 0.6667, 0.1667, 0.3559], ["H", 0.8333, 0.5, 0.3559], ["H", 0.0, 0.8333, 0.3559], ["H", 0.0, 0.3333, 0.3559], ["Si", 0.0058, 0.5001, 0.0027], ["Si", 0.1679, 0.8297, 0.9983], ["Si", 0.9981, 0.9956, 0.998], ["Si", 0.1663, 0.3348, 0.0024], ["Si", 0.336, 0.6674, 0.9997], ["Si", 0.3324, 0.1673, 0.9984], ["Si", 0.5009, 0.5028, 0.0004], ["Si", 0.6667, 0.8349, 0.9989], ["Si", 0.5064, 0.007, 0.9987], ["Si", 0.669, 0.3351, 0.999], ["Si", 0.8325, 0.6653, 0.9984], ["Si", 0.8408, 0.1732, 0.9969], ["C", 0.1704, 0.6686, 0.0149], ["C", 0.3339, 0.0006, 0.0128], ["C", 0.165, 0.1642, 0.0132], ["C", 0.3345, 0.5014, 0.0151], ["C", 0.5018, 0.8363, 0.0136], ["C", 0.5002, 0.3334, 0.0135], ["C", 0.6683, 0.6683, 0.0139], ["C", 0.8357, 0.0027, 0.0124], ["C", 0.6729, 0.1706, 0.0132], ["C", 0.8358, 0.5013, 0.0136], ["C", 0.0015, 0.8322, 0.0131], ["C", 0.0007, 0.3329, 0.0158], ["Si", 0.1678, 0.6677, 0.0576], ["Si", 0.3333, 0.0001, 0.0565], ["Si", 0.1661, 0.1653, 0.0569], ["Si", 0.3337, 0.5007, 0.0577], ["Si", 0.5005, 0.8341, 0.0568], ["Si", 0.4998, 0.3329, 0.0569], ["Si", 0.6672, 0.6672, 0.057], ["Si", 0.8339, 0.0008, 0.0563], ["Si", 0.6681, 0.1672, 0.0565], ["Si", 0.8333, 0.5003, 0.057], ["Si", 0.0003, 0.8333, 0.0566], ["Si", 0.9993, 0.3326, 0.058], ["C", 0.1667, 0.5, 0.0715], ["C", 0.3333, 0.8333, 0.0715], ["C", 0.1667, 1.0, 0.0715], ["C", 0.3333, 0.3333, 0.0715], ["C", 0.5, 0.6667, 0.0715], ["C", 0.5, 0.1667, 0.0715], ["C", 0.6667, 0.5, 0.0715], ["C", 0.8333, 0.8333, 0.0715], ["C", 0.6667, 1.0, 0.0715], ["C", 0.8333, 0.3333, 0.0715], ["C", 0.0, 0.6667, 0.0715], ["C", 0.0, 0.1667, 0.0715], ["Si", 0.1667, 0.5, 0.1146], ["Si", 0.3333, 0.8333, 0.1146], ["Si", 0.1667, 1.0, 0.1146], ["Si", 0.3333, 0.3333, 0.1146], ["Si", 0.5, 0.6667, 0.1146], ["Si", 0.5, 0.1667, 0.1146], ["Si", 0.6667, 0.5, 0.1146], ["Si", 0.8333, 0.8333, 0.1146], ["Si", 0.6667, 1.0, 0.1146], ["Si", 0.8333, 0.3333, 0.1146], ["Si", 0.0, 0.6667, 0.1146], ["Si", 0.0, 0.1667, 0.1146], ["C", 0.1667, 0.6667, 0.129], ["C", 0.3333, 0.0, 0.129], ["C", 0.1667, 0.1667, 0.129], ["C", 0.3333, 0.5, 0.129], ["C", 0.5, 0.8333, 0.129], ["C", 0.5, 0.3333, 0.129], ["C", 0.6667, 0.6667, 0.129], ["C", 0.8333, 0.0, 0.129], ["C", 0.6667, 0.1667, 0.129], ["C", 0.8333, 0.5, 0.129], ["C", 0.0, 0.8333, 0.129], ["C", 0.0, 0.3333, 0.129], ["Si", 0.1667, 0.6667, 0.172], ["Si", 0.3333, 0.0, 0.172], ["Si", 0.1667, 0.1667, 0.172], ["Si", 0.3333, 0.5, 0.172], ["Si", 0.5, 0.8333, 0.172], ["Si", 0.5, 0.3333, 0.172], ["Si", 0.6667, 0.6667, 0.172], ["Si", 0.8333, 0.0, 0.172], ["Si", 0.6667, 0.1667, 0.172], ["Si", 0.8333, 0.5, 0.172], ["Si", 0.0, 0.8333, 0.172], ["Si", 0.0, 0.3333, 0.172], ["C", 1.0, 0.5, 0.1862], ["C", 0.1667, 0.8333, 0.1862], ["C", 0.0, 0.0, 0.1862], ["C", 0.1667, 0.3333, 0.1862], ["C", 0.3333, 0.6667, 0.1862], ["C", 0.3333, 0.1667, 0.1862], ["C", 0.5, 0.5, 0.1862], ["C", 0.6667, 0.8333, 0.1862], ["C", 0.5, 1.0, 0.1862], ["C", 0.6667, 0.3333, 0.1862], ["C", 0.8333, 0.6667, 0.1862], ["C", 0.8333, 0.1667, 0.1862], ["Si", 1.0, 0.5, 0.2293], ["Si", 0.1667, 0.8333, 0.2293], ["Si", 0.0, 0.0, 0.2293], ["Si", 0.1667, 0.3333, 0.2293], ["Si", 0.3333, 0.6667, 0.2293], ["Si", 0.3333, 0.1667, 0.2293], ["Si", 0.5, 0.5, 0.2293], ["Si", 0.6667, 0.8333, 0.2293], ["Si", 0.5, 1.0, 0.2293], ["Si", 0.6667, 0.3333, 0.2293], ["Si", 0.8333, 0.6667, 0.2293], ["Si", 0.8333, 0.1667, 0.2293], ["C", 0.1667, 0.6667, 0.2436], ["C", 0.3333, 0.0, 0.2436], ["C", 0.1667, 0.1667, 0.2436], ["C", 0.3333, 0.5, 0.2436], ["C", 0.5, 0.8333, 0.2436], ["C", 0.5, 0.3333, 0.2436], ["C", 0.6667, 0.6667, 0.2436], ["C", 0.8333, 0.0, 0.2436], ["C", 0.6667, 0.1667, 0.2436], ["C", 0.8333, 0.5, 0.2436], ["C", 0.0, 0.8333, 0.2436], ["C", 0.0, 0.3333, 0.2436], ["H", 0.1667, 0.6667, 0.268], ["H", 0.3333, 0.0, 0.268], ["H", 0.1667, 0.1667, 0.268], ["H", 0.3333, 0.5, 0.268], ["H", 0.5, 0.8333, 0.268], ["H", 0.5, 0.3333, 0.268], ["H", 0.6667, 0.6667, 0.268], ["H", 0.8333, 0.0, 0.268], ["H", 0.6667, 0.1667, 0.268], ["H", 0.8333, 0.5, 0.268], ["H", 0.0, 0.8333, 0.268], ["H", 0.0, 0.3333, 0.268], ["N", 0.3465, 0.9943, 0.9089], ["N", 0.0952, 0.0564, 0.8945], ["Hf", 0.0102, 0.6835, 0.6919], ["O", 0.0856, 0.1144, 0.83], ["Hf", 0.2366, 0.5936, 0.7454], ["N", 0.9558, 0.1709, 0.7199], ["O", 0.6641, 0.3357, 0.9617], ["O", 0.9978, 0.0009, 0.6609], ["O", 0.2218, 0.4324, 0.7139], ["O", 0.9018, 0.6482, 0.7996], ["Hf", 0.1282, 0.2143, 0.7488], ["Hf", 0.6427, 0.6721, 0.7433], ["O", 0.4682, 0.6879, 0.7285], ["N", 0.459, 0.336, 0.9057], ["Hf", 0.8468, 0.3374, 0.8726], ["O", 0.3195, 0.8288, 0.84], ["O", 0.4871, 0.8395, 0.8982], ["Hf", 0.2835, 0.0273, 0.6936], ["N", 0.5128, 0.4927, 0.6616], ["Hf", 0.3405, 0.474, 0.8061], ["O", 0.9374, 0.223, 0.8657], ["N", 0.6844, 0.4913, 0.8422], ["Hf", 0.0212, 0.3542, 0.6894], ["O", 0.2947, 0.6469, 0.7944], ["O", 0.6522, 0.9928, 0.71], ["O", 0.3224, 0.1798, 0.6612], ["Hf", 0.3476, 0.3688, 0.6912], ["O", 0.2964, 0.2629, 0.7883], ["N", 0.5494, 0.9506, 0.7779], ["Hf", 0.3817, 0.8456, 0.9372], ["O", 0.7851, 0.8831, 0.7276], ["Al", 0.7737, 0.0553, 0.7438], ["Hf", 0.1259, 0.2356, 0.8733], ["O", 0.7363, 0.2087, 0.7431], ["Hf", 0.12, 0.7112, 0.8155], ["O", 0.0221, 0.4975, 0.9651], ["N", 0.1652, 0.8125, 0.9577], ["Hf", 0.6886, 0.6508, 0.8175], ["Hf", 0.335, 0.3603, 0.9376], ["O", 0.0542, 0.5292, 0.7168], ["Hf", 0.1737, 0.9876, 0.9317], ["O", 0.0136, 0.5132, 0.6605], ["Hf", 0.683, 0.4967, 0.6871], ["O", 0.6116, 0.9638, 0.8471], ["O", 0.4871, 0.5023, 0.9633], ["Hf", 0.9687, 0.8694, 0.8736], ["O", 0.7237, 0.2689, 0.832], ["O", 0.6402, 0.3152, 0.6597], ["O", 0.4641, 0.1089, 0.7198], ["Al", 0.8103, 0.8196, 0.9441], ["O", 0.0234, 0.7648, 0.9031], ["O", 0.6767, 0.389, 0.7737], ["N", 0.2071, 0.8918, 0.7835], ["Hf", 0.6826, 0.1881, 0.7899], ["Hf", 0.5224, 0.1975, 0.9321], ["Hf", 0.4599, 0.0109, 0.8707], ["O", 0.4614, 0.1487, 0.7815], ["O", 0.3371, 0.6711, 0.9625], ["Hf", 0.9763, 0.6281, 0.9379], ["N", 0.5108, 0.0224, 0.9598], ["N", 0.8355, 0.178, 0.6648], ["O", 0.317, 0.8081, 0.7212], ["Hf", 0.6315, 0.8131, 0.8728], ["O", 0.1657, 0.3361, 0.6604], ["O", 0.1607, 0.3578, 0.9109], ["Hf", 0.4702, 0.8159, 0.6906], ["N", 0.5242, 0.5376, 0.7814], ["Hf", 0.993, 0.7991, 0.7605], ["O", 0.0913, 0.8678, 0.8372], ["Hf", 0.8462, 0.9988, 0.6874], ["O", 0.871, 0.2017, 0.96], ["N", 0.8496, 0.665, 0.6637], ["O", 0.8891, 0.3809, 0.7887], ["Hf", 0.9032, 0.991, 0.8068], ["Al", 0.82, 0.4633, 0.8179], ["O", 0.9406, 0.4337, 0.9124], ["O", 0.6736, 0.8344, 0.9618], ["N", 0.4798, 0.9997, 0.6659], ["Hf", 0.3887, 0.9626, 0.7572], ["O", 0.1609, 0.3406, 0.9651], ["Hf", 0.246, 0.0669, 0.8131], ["O", 0.7941, 0.3909, 0.7035], ["O", 0.6356, 0.1998, 0.8911], ["O", 0.0448, 0.0169, 0.7716], ["N", 0.8331, 0.668, 0.9587], ["O", 0.8312, 0.0984, 0.7834], ["Hf", 0.6538, 0.173, 0.6935], ["O", 0.7938, 0.7948, 0.7801], ["O", 0.9764, 0.5228, 0.8434], ["N", 0.8056, 0.8487, 0.8423], ["Hf", 0.4704, 0.8191, 0.8153], ["O", 0.0764, 0.6358, 0.765], ["N", 0.3225, 0.1722, 0.9577], ["Hf", 0.4747, 0.3319, 0.7599], ["O", 0.1859, 0.4081, 0.7706], ["O", 0.6598, 0.8441, 0.6622], ["Al", 0.0212, 0.3524, 0.9416], ["O", 0.3164, 0.3683, 0.8474], ["O", 0.1653, 0.8421, 0.6621], ["Hf", 0.8679, 0.4589, 0.7489], ["O", 0.7812, 0.8171, 0.9035], ["N", 0.8445, 0.6372, 0.7294], ["O", 0.1039, 0.8756, 0.7178], ["N", 0.5352, 0.4632, 0.7213], ["O", 0.9876, 0.9719, 0.9593], ["N", 0.4018, 0.1348, 0.8447], ["Hf", 0.4886, 0.3408, 0.8611], ["N", 0.5124, 0.6669, 0.8364], ["O", 0.3393, 0.6698, 0.6608], ["N", 0.2727, 0.195, 0.7223]]}, "structure_after_r2scan": {"lattice_angstrom": [[9.228, 5.328, 0.0], [-9.228, 5.328, 0.0], [0.0, 0.0, 43.925]], "sites_fractional": [["Si", 0.9998, 0.5015, 0.6233], ["Si", 0.1657, 0.8345, 0.6239], ["Si", 0.9995, 0.9994, 0.6238], ["Si", 0.166, 0.3336, 0.6226], ["Si", 0.3321, 0.6648, 0.6238], ["Si", 0.3315, 0.1699, 0.6231], ["Si", 0.5022, 0.4998, 0.6241], ["Si", 0.6631, 0.8323, 0.6242], ["Si", 0.4934, 0.9983, 0.6267], ["Si", 0.6598, 0.3277, 0.6225], ["Si", 0.8352, 0.6668, 0.6251], ["Si", 0.8311, 0.1676, 0.6255], ["C", 0.1665, 0.6683, 0.6098], ["C", 0.3311, 0.0015, 0.6104], ["C", 0.1645, 0.1665, 0.6093], ["C", 0.3335, 0.4996, 0.6096], ["C", 0.4976, 0.8338, 0.6103], ["C", 0.4974, 0.3323, 0.6085], ["C", 0.6683, 0.6687, 0.6103], ["C", 0.8318, 0.0002, 0.6106], ["C", 0.663, 0.1626, 0.6104], ["C", 0.8303, 0.4974, 0.61], ["C", 0.9998, 0.8333, 0.6098], ["C", 0.9985, 0.3334, 0.61], ["Si", 0.1668, 0.6672, 0.5666], ["Si", 0.3333, 0.0003, 0.5669], ["Si", 0.1663, 0.1664, 0.5663], ["Si", 0.3337, 0.5001, 0.5666], ["Si", 0.4997, 0.8338, 0.567], ["Si", 0.4993, 0.333, 0.5661], ["Si", 0.6672, 0.6672, 0.567], ["Si", 0.8328, 0.0, 0.567], ["Si", 0.6658, 0.1651, 0.567], ["Si", 0.8326, 0.4995, 0.5668], ["Si", 0.9997, 0.8331, 0.5667], ["Si", 0.9993, 0.3331, 0.5667], ["C", 0.1667, 0.5, 0.5524], ["C", 0.3333, 0.8333, 0.5524], ["C", 0.1667, 1.0, 0.5524], ["C", 0.3333, 0.3333, 0.5524], ["C", 0.5, 0.6667, 0.5524], ["C", 0.5, 0.1667, 0.5524], ["C", 0.6667, 0.5, 0.5524], ["C", 0.8333, 0.8333, 0.5524], ["C", 0.6667, 1.0, 0.5524], ["C", 0.8333, 0.3333, 0.5524], ["C", 0.0, 0.6667, 0.5524], ["C", 0.0, 0.1667, 0.5524], ["Si", 0.1667, 0.5, 0.5092], ["Si", 0.3333, 0.8333, 0.5092], ["Si", 0.1667, 1.0, 0.5092], ["Si", 0.3333, 0.3333, 0.5092], ["Si", 0.5, 0.6667, 0.5092], ["Si", 0.5, 0.1667, 0.5092], ["Si", 0.6667, 0.5, 0.5092], ["Si", 0.8333, 0.8333, 0.5092], ["Si", 0.6667, 1.0, 0.5092], ["Si", 0.8333, 0.3333, 0.5092], ["Si", 0.0, 0.6667, 0.5092], ["Si", 0.0, 0.1667, 0.5092], ["C", 0.1667, 0.6667, 0.4949], ["C", 0.3333, 0.0, 0.4949], ["C", 0.1667, 0.1667, 0.4949], ["C", 0.3333, 0.5, 0.4949], ["C", 0.5, 0.8333, 0.4949], ["C", 0.5, 0.3333, 0.4949], ["C", 0.6667, 0.6667, 0.4949], ["C", 0.8333, 0.0, 0.4949], ["C", 0.6667, 0.1667, 0.4949], ["C", 0.8333, 0.5, 0.4949], ["C", 0.0, 0.8333, 0.4949], ["C", 0.0, 0.3333, 0.4949], ["Si", 0.1667, 0.6667, 0.4519], ["Si", 0.3333, 0.0, 0.4519], ["Si", 0.1667, 0.1667, 0.4519], ["Si", 0.3333, 0.5, 0.4519], ["Si", 0.5, 0.8333, 0.4519], ["Si", 0.5, 0.3333, 0.4519], ["Si", 0.6667, 0.6667, 0.4519], ["Si", 0.8333, 0.0, 0.4519], ["Si", 0.6667, 0.1667, 0.4519], ["Si", 0.8333, 0.5, 0.4519], ["Si", 0.0, 0.8333, 0.4519], ["Si", 0.0, 0.3333, 0.4519], ["C", 1.0, 0.5, 0.4377], ["C", 0.1667, 0.8333, 0.4377], ["C", 0.0, 0.0, 0.4377], ["C", 0.1667, 0.3333, 0.4377], ["C", 0.3333, 0.6667, 0.4377], ["C", 0.3333, 0.1667, 0.4377], ["C", 0.5, 0.5, 0.4377], ["C", 0.6667, 0.8333, 0.4377], ["C", 0.5, 1.0, 0.4377], ["C", 0.6667, 0.3333, 0.4377], ["C", 0.8333, 0.6667, 0.4377], ["C", 0.8333, 0.1667, 0.4377], ["Si", 1.0, 0.5, 0.3946], ["Si", 0.1667, 0.8333, 0.3946], ["Si", 0.0, 0.0, 0.3946], ["Si", 0.1667, 0.3333, 0.3946], ["Si", 0.3333, 0.6667, 0.3946], ["Si", 0.3333, 0.1667, 0.3946], ["Si", 0.5, 0.5, 0.3946], ["Si", 0.6667, 0.8333, 0.3946], ["Si", 0.5, 1.0, 0.3946], ["Si", 0.6667, 0.3333, 0.3946], ["Si", 0.8333, 0.6667, 0.3946], ["Si", 0.8333, 0.1667, 0.3946], ["C", 0.1667, 0.6667, 0.3802], ["C", 0.3333, 0.0, 0.3802], ["C", 0.1667, 0.1667, 0.3802], ["C", 0.3333, 0.5, 0.3802], ["C", 0.5, 0.8333, 0.3802], ["C", 0.5, 0.3333, 0.3802], ["C", 0.6667, 0.6667, 0.3802], ["C", 0.8333, 0.0, 0.3802], ["C", 0.6667, 0.1667, 0.3802], ["C", 0.8333, 0.5, 0.3802], ["C", 0.0, 0.8333, 0.3802], ["C", 0.0, 0.3333, 0.3802], ["H", 0.1667, 0.6667, 0.3559], ["H", 0.3333, 0.0, 0.3559], ["H", 0.1667, 0.1667, 0.3559], ["H", 0.3333, 0.5, 0.3559], ["H", 0.5, 0.8333, 0.3559], ["H", 0.5, 0.3333, 0.3559], ["H", 0.6667, 0.6667, 0.3559], ["H", 0.8333, 0.0, 0.3559], ["H", 0.6667, 0.1667, 0.3559], ["H", 0.8333, 0.5, 0.3559], ["H", 0.0, 0.8333, 0.3559], ["H", 0.0, 0.3333, 0.3559], ["Si", 0.0051, 0.4983, 0.0028], ["Si", 0.1667, 0.8279, 0.9988], ["Si", 0.9975, 0.9949, 0.9987], ["Si", 0.1657, 0.3337, 0.0027], ["Si", 0.3349, 0.6656, 0.0004], ["Si", 0.3319, 0.1657, 0.9988], ["Si", 0.4995, 0.5006, 0.0007], ["Si", 0.6664, 0.8334, 0.9994], ["Si", 0.5052, 0.0044, 0.9993], ["Si", 0.6679, 0.3331, 0.9995], ["Si", 0.832, 0.6642, 0.9989], ["Si", 0.8398, 0.1713, 0.9975], ["C", 0.1693, 0.6666, 0.0151], ["C", 0.3332, 0.9991, 0.013], ["C", 0.1646, 0.1634, 0.0134], ["C", 0.334, 0.4999, 0.0153], ["C", 0.5015, 0.8346, 0.0139], ["C", 0.4999, 0.3322, 0.0137], ["C", 0.6671, 0.6664, 0.0141], ["C", 0.8348, 0.0014, 0.0128], ["C", 0.6719, 0.1688, 0.0136], ["C", 0.8352, 0.4996, 0.0137], ["C", 0.0008, 0.8313, 0.0135], ["C", 0.0003, 0.3319, 0.016], ["Si", 0.1675, 0.6673, 0.0576], ["Si", 0.3329, 0.9998, 0.0566], ["Si", 0.1659, 0.1652, 0.057], ["Si", 0.3336, 0.5005, 0.0577], ["Si", 0.5005, 0.8338, 0.0569], ["Si", 0.4997, 0.3326, 0.0569], ["Si", 0.6669, 0.6666, 0.057], ["Si", 0.8337, 0.0006, 0.0565], ["Si", 0.668, 0.1669, 0.0567], ["Si", 0.8332, 0.5, 0.0571], ["Si", 0.0002, 0.833, 0.0567], ["Si", 0.9993, 0.3325, 0.0581], ["C", 0.1667, 0.5, 0.0715], ["C", 0.3333, 0.8333, 0.0715], ["C", 0.1667, 1.0, 0.0715], ["C", 0.3333, 0.3333, 0.0715], ["C", 0.5, 0.6667, 0.0715], ["C", 0.5, 0.1667, 0.0715], ["C", 0.6667, 0.5, 0.0715], ["C", 0.8333, 0.8333, 0.0715], ["C", 0.6667, 1.0, 0.0715], ["C", 0.8333, 0.3333, 0.0715], ["C", 0.0, 0.6667, 0.0715], ["C", 0.0, 0.1667, 0.0715], ["Si", 0.1667, 0.5, 0.1146], ["Si", 0.3333, 0.8333, 0.1146], ["Si", 0.1667, 1.0, 0.1146], ["Si", 0.3333, 0.3333, 0.1146], ["Si", 0.5, 0.6667, 0.1146], ["Si", 0.5, 0.1667, 0.1146], ["Si", 0.6667, 0.5, 0.1146], ["Si", 0.8333, 0.8333, 0.1146], ["Si", 0.6667, 1.0, 0.1146], ["Si", 0.8333, 0.3333, 0.1146], ["Si", 0.0, 0.6667, 0.1146], ["Si", 0.0, 0.1667, 0.1146], ["C", 0.1667, 0.6667, 0.129], ["C", 0.3333, 0.0, 0.129], ["C", 0.1667, 0.1667, 0.129], ["C", 0.3333, 0.5, 0.129], ["C", 0.5, 0.8333, 0.129], ["C", 0.5, 0.3333, 0.129], ["C", 0.6667, 0.6667, 0.129], ["C", 0.8333, 0.0, 0.129], ["C", 0.6667, 0.1667, 0.129], ["C", 0.8333, 0.5, 0.129], ["C", 0.0, 0.8333, 0.129], ["C", 0.0, 0.3333, 0.129], ["Si", 0.1667, 0.6667, 0.172], ["Si", 0.3333, 0.0, 0.172], ["Si", 0.1667, 0.1667, 0.172], ["Si", 0.3333, 0.5, 0.172], ["Si", 0.5, 0.8333, 0.172], ["Si", 0.5, 0.3333, 0.172], ["Si", 0.6667, 0.6667, 0.172], ["Si", 0.8333, 0.0, 0.172], ["Si", 0.6667, 0.1667, 0.172], ["Si", 0.8333, 0.5, 0.172], ["Si", 0.0, 0.8333, 0.172], ["Si", 0.0, 0.3333, 0.172], ["C", 1.0, 0.5, 0.1862], ["C", 0.1667, 0.8333, 0.1862], ["C", 0.0, 0.0, 0.1862], ["C", 0.1667, 0.3333, 0.1862], ["C", 0.3333, 0.6667, 0.1862], ["C", 0.3333, 0.1667, 0.1862], ["C", 0.5, 0.5, 0.1862], ["C", 0.6667, 0.8333, 0.1862], ["C", 0.5, 1.0, 0.1862], ["C", 0.6667, 0.3333, 0.1862], ["C", 0.8333, 0.6667, 0.1862], ["C", 0.8333, 0.1667, 0.1862], ["Si", 1.0, 0.5, 0.2293], ["Si", 0.1667, 0.8333, 0.2293], ["Si", 0.0, 0.0, 0.2293], ["Si", 0.1667, 0.3333, 0.2293], ["Si", 0.3333, 0.6667, 0.2293], ["Si", 0.3333, 0.1667, 0.2293], ["Si", 0.5, 0.5, 0.2293], ["Si", 0.6667, 0.8333, 0.2293], ["Si", 0.5, 1.0, 0.2293], ["Si", 0.6667, 0.3333, 0.2293], ["Si", 0.8333, 0.6667, 0.2293], ["Si", 0.8333, 0.1667, 0.2293], ["C", 0.1667, 0.6667, 0.2436], ["C", 0.3333, 0.0, 0.2436], ["C", 0.1667, 0.1667, 0.2436], ["C", 0.3333, 0.5, 0.2436], ["C", 0.5, 0.8333, 0.2436], ["C", 0.5, 0.3333, 0.2436], ["C", 0.6667, 0.6667, 0.2436], ["C", 0.8333, 0.0, 0.2436], ["C", 0.6667, 0.1667, 0.2436], ["C", 0.8333, 0.5, 0.2436], ["C", 0.0, 0.8333, 0.2436], ["C", 0.0, 0.3333, 0.2436], ["H", 0.1667, 0.6667, 0.268], ["H", 0.3333, 0.0, 0.268], ["H", 0.1667, 0.1667, 0.268], ["H", 0.3333, 0.5, 0.268], ["H", 0.5, 0.8333, 0.268], ["H", 0.5, 0.3333, 0.268], ["H", 0.6667, 0.6667, 0.268], ["H", 0.8333, 0.0, 0.268], ["H", 0.6667, 0.1667, 0.268], ["H", 0.8333, 0.5, 0.268], ["H", 0.0, 0.8333, 0.268], ["H", 0.0, 0.3333, 0.268], ["N", 0.3461, 0.989, 0.9096], ["N", 0.0955, 0.0549, 0.8955], ["Hf", 0.0116, 0.6788, 0.6918], ["O", 0.0804, 0.1034, 0.8312], ["Hf", 0.236, 0.5863, 0.7457], ["N", 0.9536, 0.1654, 0.7203], ["O", 0.6617, 0.3313, 0.9622], ["O", 0.9987, 0.9993, 0.6613], ["O", 0.2188, 0.422, 0.7149], ["O", 0.9017, 0.6423, 0.8004], ["Hf", 0.1276, 0.2094, 0.7488], ["Hf", 0.6419, 0.6654, 0.7435], ["O", 0.4672, 0.6808, 0.7286], ["N", 0.4563, 0.3297, 0.906], ["Hf", 0.8437, 0.3299, 0.8728], ["O", 0.317, 0.8193, 0.8408], ["O", 0.4871, 0.8321, 0.899], ["Hf", 0.2849, 0.0231, 0.6932], ["N", 0.5137, 0.4913, 0.6623], ["Hf", 0.3396, 0.4672, 0.8064], ["O", 0.9331, 0.2142, 0.8669], ["N", 0.6844, 0.4854, 0.8429], ["Hf", 0.0212, 0.3499, 0.6893], ["O", 0.2951, 0.6392, 0.7946], ["O", 0.6507, 0.9878, 0.7104], ["O", 0.3229, 0.1772, 0.6615], ["Hf", 0.3461, 0.3627, 0.6912], ["O", 0.2959, 0.2585, 0.7888], ["N", 0.5451, 0.9444, 0.7784], ["Hf", 0.3808, 0.8412, 0.9374], ["O", 0.7838, 0.8768, 0.7279], ["Al", 0.7731, 0.0518, 0.7438], ["Hf", 0.124, 0.2307, 0.8736], ["O", 0.7361, 0.2044, 0.7433], ["Hf", 0.1183, 0.7022, 0.8161], ["O", 0.0199, 0.4948, 0.9652], ["N", 0.162, 0.8082, 0.9583], ["Hf", 0.6894, 0.644, 0.8177], ["Hf", 0.332, 0.3555, 0.9378], ["O", 0.0541, 0.5226, 0.7173], ["Hf", 0.1728, 0.9835, 0.9322], ["O", 0.0131, 0.5097, 0.6609], ["Hf", 0.683, 0.4926, 0.6869], ["O", 0.6091, 0.9556, 0.8475], ["O", 0.4832, 0.496, 0.9636], ["Hf", 0.9707, 0.8696, 0.8734], ["O", 0.7193, 0.2613, 0.8322], ["O", 0.6393, 0.3113, 0.66], ["O", 0.4643, 0.1057, 0.72], ["Al", 0.8114, 0.8196, 0.9442], ["O", 0.0205, 0.7639, 0.9037], ["O", 0.6753, 0.383, 0.7743], ["N", 0.2061, 0.883, 0.7843], ["Hf", 0.6796, 0.1822, 0.7899], ["Hf", 0.5217, 0.193, 0.9326], ["Hf", 0.4567, 0.0041, 0.871], ["O", 0.4568, 0.1412, 0.782], ["O", 0.336, 0.6695, 0.9632], ["Hf", 0.9742, 0.6257, 0.9382], ["N", 0.5074, 0.0169, 0.9603], ["N", 0.8344, 0.1727, 0.6655], ["O", 0.3165, 0.8006, 0.7217], ["Hf", 0.6295, 0.8066, 0.8729], ["O", 0.1665, 0.3341, 0.6606], ["O", 0.1574, 0.3537, 0.911], ["Hf", 0.4702, 0.8106, 0.6907], ["N", 0.5236, 0.5308, 0.7817], ["Hf", 0.9942, 0.794, 0.7604], ["O", 0.0917, 0.8607, 0.8377], ["Hf", 0.8443, 0.9918, 0.6875], ["O", 0.8698, 0.1988, 0.9608], ["N", 0.8506, 0.6626, 0.6643], ["O", 0.8867, 0.3738, 0.7893], ["Hf", 0.9009, 0.9836, 0.8068], ["Al", 0.8187, 0.4567, 0.8182], ["O", 0.9371, 0.4269, 0.9125], ["O", 0.6745, 0.8324, 0.9624], ["N", 0.4778, 0.9955, 0.6665], ["Hf", 0.3854, 0.9567, 0.7572], ["O", 0.16, 0.3387, 0.9654], ["Hf", 0.2441, 0.0601, 0.8132], ["O", 0.7938, 0.3863, 0.7037], ["O", 0.6317, 0.1953, 0.8912], ["O", 0.0472, 0.0126, 0.7722], ["N", 0.8345, 0.6677, 0.9592], ["O", 0.8265, 0.09, 0.7838], ["Hf", 0.6536, 0.1688, 0.6936], ["O", 0.7953, 0.7879, 0.7804], ["O", 0.9747, 0.5151, 0.8439], ["N", 0.8039, 0.8415, 0.8424], ["Hf", 0.468, 0.8115, 0.8157], ["O", 0.0757, 0.627, 0.7658], ["N", 0.3221, 0.1683, 0.9581], ["Hf", 0.4733, 0.3249, 0.7599], ["O", 0.1823, 0.4009, 0.7712], ["O", 0.6586, 0.8403, 0.6625], ["Al", 0.0182, 0.3485, 0.9418], ["O", 0.3148, 0.3618, 0.8478], ["O", 0.1649, 0.8387, 0.6622], ["Hf", 0.868, 0.4528, 0.7491], ["O", 0.7828, 0.8168, 0.9037], ["N", 0.8455, 0.6316, 0.7299], ["O", 0.1082, 0.871, 0.7185], ["N", 0.5359, 0.4574, 0.7216], ["O", 0.9876, 0.9711, 0.96], ["N", 0.3942, 0.126, 0.8459], ["Hf", 0.4874, 0.3337, 0.8616], ["N", 0.5102, 0.6581, 0.8368], ["O", 0.3375, 0.666, 0.6611], ["N", 0.2735, 0.1896, 0.7228]]}, "definitions": "The barrier for holes is the channel's valence edge less the insulator's, and that for electrons is the insulator's conduction edge less the channel's. By our own rule, the glass's valence edge passes over one filled level for every 20 anions, which in oxides usually puts it 0.2 to 0.7 eV under the highest, and with nitrogen can put it further. Its conduction edge passes over up to as many empty levels that are spread over fewer than ten atoms.", "run_times": ["r²SCAN and HSE06 on the channel's crystal (8 atoms): 8 s on 16 vCPUs (Intel Xeon).", "melt, quench and vibrations of the glass with PET-MAD, 6 runs (105 atoms): 884 to 3,028 s each on 4 vCPUs (AMD EPYC, Intel Xeon).", "r²SCAN relaxation of the glass in the DFT code, 6 runs (105 atoms): 165 to 512 s each on 16 vCPUs (AMD EPYC, Intel Xeon).", "levels of the glass in the DFT code, once with HSE06 and twice with dielectric-dependent PBE0, 6 runs (105 atoms): 536 to 952 s each on 16 vCPUs (AMD EPYC, Intel Xeon).", "melt and quench of the insulator on the channel with PET-MAD, 10 runs (278 atoms): 1,070 to 1,965 s each on 16 vCPUs (AMD EPYC, Intel Xeon).", "r²SCAN relaxation of the stack in the DFT code, 10 runs (374 atoms): 221 to 804 s each on 16 vCPUs (AMD EPYC, Intel Xeon)."]}